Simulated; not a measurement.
{"formula": "ScCr2B6", "space_group": "P6/mmm", "property": "magnetocrystalline anisotropy and orbital moments", "method": {"name": "r²SCAN with spin–orbit coupling, in the projected form, by second variation, summed by tetrahedra", "program": "dft", "known_error": "On 20 ferromagnetic metals in our tests, given their measured structures and orders, it had the measured easy direction for 16 and the anisotropy constant within a factor of two for 10, but another order can reverse its sign. r²SCAN has no unique form for spins that can tilt. On 60 random magnets with small cells, in the DFT code but with smearing, older PAW data and coarser k-meshes, the spin–orbit part in its multicollinear form, which we trust less, differed from the projected form's by a median of 21%, and had the other sign for 6. In the projected form, second variation came within 10% of self-consistent runs for 56 of the 58 of those that had both."}, "notes": ["The anisotropy is for 0 K, and includes the dipolar energy. We haven't tested the orbital moments against measurements.", "The remaining notes are on the crystal's structure and ground state.", "r²SCAN puts the magnetic metals Cr, Fe and Co too low in energy beside many of their compounds, so one that has been made can seem unstable, most of all where that element is among its competing phases.", "r²SCAN can give a metal moments that are too large, or that the real one lacks, and can choose the wrong order."], "values": {"anisotropy_constant_MJ_per_m3": -0.44, "anisotropy_energy_meV_per_magnetic_atom": -0.1, "easy_plane_at_right_angles_to": "c", "direction_is_clear_of_the_k_point_error": true, "field_that_turns_it_out_of_the_plane_T": 2.1, "spin_magnetisation_T": 0.52, "orbital_moments_μB": {"spins along c": {"Sc": -0.003, "Cr": -0.003}, "spins along a": {"Sc": -0.002, "Cr": -0.014}}}, "structure": {"cell": {"a": 5.203, "c": 3.234}, "sites": [["Sc", "1a", 0, 0, 0], ["Cr", "2c", "1/3", "2/3", 0], ["B", "6k", 0.3386, 0, 0.5]], "relaxed_in": "r²SCAN", "starting_structure": "a calculated one from the Alexandria database"}, "ground_state": {"method": "r²SCAN", "program": "dft", "energy_above_hull_meV_per_atom": 52, "magnetic_order": "ferromagnetic"}, "notes_on_the_results": {"notes": ["Spin–orbit coupling is added to the collinear state by second variation. In r²SCAN the spin moments within atomic spheres are Sc −0.13, Cr 1.86, B −0.03 μB.", "The spins lie in the plane at right angles to c. Along c they cost 0.103 meV per magnetic atom more, so K = −0.44 MJ/m³, to within about 0.01 from the k-points and how they are summed.", "In meV per magnetic atom, the energy along a less that along c is made of −0.108 from spin–orbit coupling in second variation with smearing, −0.001 from removing the smearing and +0.006 from the dipolar fields between the atoms (without a sample's shape). Half the change in each element's spin–orbit energy is Sc −0.002, Cr −0.105, B −0.001. That splits what two elements cause together equally between them, and would add up to the first part if second order were exact.", "Orbital moments are means over a site's atoms, projected on orthogonalised (Löwdin) atomic orbitals, in second variation, and positive where parallel to the atom's spin.", "As a magnet it has no easy axis, and so no magnetic hardness.", "The dipolar part is summed over the spin density of the run without spin–orbit coupling. It leaves out each atom's field on itself, taking an atom to be all the points that lie nearest to it. With touching spheres as the atoms, it would be +0.005 meV per magnetic atom, in place of +0.006.", "In its projected form, r²SCAN sees the spin density only along the direction that is being tested, so a tilt of the spins away from that direction has no exchange field.", "The finest k-mesh has 4,704 points. The directions' energies are summed on it by tetrahedra, which have no smearing but converge more slowly with the k-mesh. The density, the spin and orbital moments and the elements' shares have a Gaussian smearing of 0.1 eV. The PAW data and the cutoff, of 528 eV, are the defaults of the DFT code."]}, "run_times": {"this_property": ["r²SCAN single point (9 atoms, 588 k-points, spin-polarised): 21 s on 4 vCPUs (Intel Xeon).", "NumPy and SciPy, dipolar sum over the spin density: 9 s on 4 vCPUs (Intel Xeon).", "r²SCAN single point with force-theorem magnetic anisotropy, continued from the converged state (9 atoms, 588 k-points, 4,704-point k-mesh for the non-self-consistent bands, spin-polarised): 2.4 min on 4 vCPUs (Intel Xeon).", "Together these used 11 vCPU-minutes."]}}